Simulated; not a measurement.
{"formula": "KOsCl6", "space_group": "R-3", "property": "refractive index and optical absorption", "method": {"name": "r²SCAN+rVV10 by independent particles, moved to HSE06's gap, without excitons, local fields, phonons or spin–orbit coupling", "program": "dft", "known_error": "We have no test on magnets, and in our tests on 54 other crystals with direct gaps over 1.2 eV, it missed the refractive index measured below the gap by 3% on average."}, "notes": ["In a magnet one shift for all transitions is crude, and those within an ion's own shell, which colour many such crystals, are missing. If p, d or f levels of Os form a band edge, spin–orbit coupling mixes them, which can brighten a weak or forbidden transition, though not one that parity forbids.", "Spin–orbit coupling, which is left out, may change the gap and this spectrum.", "The onsets share the error of HSE06's gap. In our one test on a magnet of a 4d or 5d metal HSE06's gap was about 2 eV wider than the measured one, and in 44 magnetic insulators of 3d metals it missed by 0.7 eV on average.", "The remaining notes are on the crystal's structure and ground state.", "Without a U, the gap in r²SCAN+rVV10 of a compound with moments on an open d shell can be several times too narrow.", "With spin–orbit coupling a gap in r²SCAN+rVV10 is usually too narrow, so it needn't be nearer the real one than the gap without.", "The magnetic orders were compared without spin–orbit coupling, which is strong on Os, and can change which is lowest.", "r²SCAN+rVV10 can choose the wrong magnetic order, or give one to a crystal that really has none."], "caution": "The crystal's structure or ground state is in some doubt; see the notes after the results.", "structure": {"cell": {"a": 9.184, "c": 8.189}, "sites": [["K", "3a", 0, 0, 0], ["Os", "3b", 0, 0, 0.5], ["Cl", "18f", 0.0539, 0.2253, 0.6643]], "relaxed_in": "r²SCAN+rVV10", "starting_structure": "a calculated one, made by putting other elements into a structure from the Materials Project or the Crystallography Open Database and relaxing it with the learned potential PET-OMat"}, "values": {"refractive_index_at_long_wavelengths": 2.2, "electronic_permittivity": 4.86, "refractive_index_at_589_nm": 2.7, "refractive_index_at_589_nm_by_polarisation": {"across c": 2.76, "along c": 2.58}, "birefringence_at_long_wavelengths": 0.027, "birefringence_at_589_nm": 0.177, "abbe_number": null, "onset_of_direct_absorption_at_1_per_μm_eV": 2.22, "onset_above_band_gap_eV": 0.07, "onset_of_direct_absorption_at_10_per_μm_eV": 2.3, "direct_absorption_at_589_nm_per_μm": 0, "efficiency_of_an_ideal_solar_cell_0.5_μm_thick_by_direct_absorption_percent": 17.4}, "ground_state": {"method": "r²SCAN+rVV10", "program": "dft", "energy_above_hull_meV_per_atom": 10, "magnetic_order": "antiferromagnetic"}, "notes_on_the_results": {"notes": ["Every transition is moved up by 0.97 eV, which makes the least direct gap 2.22 eV, as in HSE06. The band gap in HSE06 is 2.15 eV, and without phonons nothing is absorbed between the two.", "The transition across r²SCAN+rVV10's least direct gap is weak: its Kane energy 2|p|²/m is 0.09 eV, as a mean over polarisations (0.07 across c and 0.13 along c). No transition at that point up to 3.0 eV higher has a mean Kane energy of 1 eV. But absorption is strong just above that gap, so the transition across the least direct gap doesn't describe the edge.", "Up to 9 eV, the mean ε₂, smoothed by 0.1 eV, has peaks of 5.4 at 2.5 eV, 5.9 at 3.5 eV, 3.6 at 5.9 eV and 4.9 at 7.7 eV.", "The mean index doesn't rise from 656 nm to 486, where it is 2.50 and 2.02, so it has no Abbe number.", "Sunlight (AM1.5G) offers 11.4 mA/cm² above the band gap of 2.15 eV, of which a film 500 nm thick on a mirror, with no reflection at its front, absorbs 10.2 by direct transitions. With only the radiative loss of a perfect absorber with that gap, a film's efficiency would be 17.4%.", "The remaining notes are on the crystal's structure and ground state.", "The crystal's strongest bonds, judged by their lengths, formed chains before its relaxation, and now form a three-dimensional network.", "The crystal lies 10 meV per atom above another structure of this formula, one from our own calculations in space group C2/c."]}, "run_times": {"this_property": ["HSE06 single point with band energies (16 atoms, 3×3×3 k-mesh, bands at 3 k-points, spin-polarised): 52 s on 16 vCPUs (AMD EPYC).", "r²SCAN+rVV10 single point with independent-particle optics (16 atoms, 5×5×5 k-mesh, 150 bands, k·p interpolation between the k-points, spin-polarised): 43 s on 16 vCPUs (AMD EPYC).", "r²SCAN+rVV10 single point with independent-particle optics (16 atoms, 5×5×5 k-mesh, 1 k-point for the optics, 35 empty bands, spin-polarised): 25 s on 16 vCPUs (AMD EPYC).", "Together these used 32 vCPU-minutes."]}}